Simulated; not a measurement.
{"series": "Splitting the dimer of InFZ2, in the gas", "what_changes": "the ligand Z", "about": "These values are gathered from the members' own records, and the series may have further members that aren't given here. A pair of members is compared in the methods that have both. The methods disagree on it if two put it in opposite orders, each by more than any stated margin, and it's otherwise too close to tell if one is within that margin. Signs are counted likewise. A percentage is null where the mean size is within the margin. Agreement between methods doesn't show that they're right.", "quantities": [{"quantity": "the reaction's enthalpy at 298 K, in kJ/mol", "methods_and_checks": ["Single points, in Gaussian bases, on PBE0-D3(BJ) structures, with shared vibrational and spin–orbit terms. CCSD(T) is in a triple-zeta basis, with MP2's correction to quadruple zeta. A member may never have been made. The check that follows covers only the members that are marked as within it. On 20 measured enthalpies of splitting dimers (halides of Li, Na, K, Al, Ga, In, Sn and Fe, and Al2Me6), ωB97M-V is off by a mean of 5 kJ/mol (3.1%), and passes the marks that were set beforehand."], "members": [{"member": "InH2F (Z = H)", "note": "The dimer is bridged by 2 F.", "ωB97M-V": 193.6, "PBE0-D3(BJ)": 182.9, "r²SCAN-D4": 197.4, "ωB97M(2)": 194.3, "CCSD(T)": 195.8}, {"member": "InMe2F (Z = Me)", "note": "It's within the check. The dimer is bridged by 2 F.", "ωB97M-V": 193.3, "PBE0-D3(BJ)": 181.7, "r²SCAN-D4": 195.2, "ωB97M(2)": 192.8, "CCSD(T)": 195.4}, {"member": "InFCl2 (Z = Cl)", "note": "It's within the check. The dimer is bridged by 2 F.", "ωB97M-V": 196.6, "PBE0-D3(BJ)": 184.3, "r²SCAN-D4": 196.9, "ωB97M(2)": 197.4, "CCSD(T)": 199.7}], "agreement": {"margin": 4.0, "all methods": {"on_each_member's_sign": {"agree": 3, "disagree": 0}, "on_each_pair's_order": {"agree": 0, "disagree": 0, "too_close_to_tell": 3}}, "PBE0-D3(BJ) against ωB97M-V": {"on_each_member's_sign": {"agree": 3, "disagree": 0}, "on_each_pair's_order": {"agree": 0, "disagree": 0, "too_close_to_tell": 3}, "mean_difference": -11.5, "mean_absolute_difference_as_percent_of_the_mean_size": 5.9, "mean_absolute_difference_in_changes_between_members_as_percent_of_their_mean_size": null}, "r²SCAN-D4 against ωB97M-V": {"on_each_member's_sign": {"agree": 3, "disagree": 0}, "on_each_pair's_order": {"agree": 0, "disagree": 0, "too_close_to_tell": 3}, "mean_difference": 2.0, "mean_absolute_difference_as_percent_of_the_mean_size": 1.0, "mean_absolute_difference_in_changes_between_members_as_percent_of_their_mean_size": null}, "ωB97M(2) against ωB97M-V": {"on_each_member's_sign": {"agree": 3, "disagree": 0}, "on_each_pair's_order": {"agree": 0, "disagree": 0, "too_close_to_tell": 3}, "mean_difference": 0.333, "mean_absolute_difference_as_percent_of_the_mean_size": 0.3, "mean_absolute_difference_in_changes_between_members_as_percent_of_their_mean_size": null}, "CCSD(T) against ωB97M-V": {"on_each_member's_sign": {"agree": 3, "disagree": 0}, "on_each_pair's_order": {"agree": 0, "disagree": 0, "too_close_to_tell": 3}, "mean_difference": 2.47, "mean_absolute_difference_as_percent_of_the_mean_size": 1.3, "mean_absolute_difference_in_changes_between_members_as_percent_of_their_mean_size": null}}}]}